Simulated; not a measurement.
{"formula": "Ag2HgCdF8", "space_group": "F222", "property": "effective masses", "method": {"name": "r²SCAN without spin–orbit coupling or phonons, as the bare bands' conductivity masses, averaged over each edge's carriers at 300 K", "program": "The DFT code and BoltzTraP2 26.3.1"}, "notes": ["A carrier's mass is the harmonic mean over directions.", "The distance to the next band is the least at one k-point, among the states within 0.1 eV of the edge.", "A density-of-states mass is that of one band with both spins which would hold as many carriers.", "Spin–orbit coupling on its heavy atoms can change the masses markedly.", "The moments are held in their order, which a real crystal may have lost at 300 K. Another order, even of nearly the same energy, can halve or double a heavy mass.", "Coordinates of k are in the reciprocal axes of the conventional cell.", "The remaining notes are on the crystal's structure and ground state.", "r²SCAN can choose the wrong magnetic order, or give one to a crystal that really has none."], "caution": "Some of these results are doubtful; see the notes after them.", "structure": {"cell": {"a": 7.206, "b": 8.323, "c": 10.939}, "sites": [["Ag", "4a", 0, 0, 0], ["Ag", "4c", 0.25, 0.25, 0.25], ["Hg", "4d", 0.25, 0.25, 0.75], ["Cd", "4b", 0, 0, 0.5], ["F", "16k", 0.0277, 0.2243, 0.3754], ["F", "16k", 0.228, 0.0231, 0.8787]], "relaxed_in": "r²SCAN", "starting_structure": "a calculated one from the Alexandria database"}, "values": {"electron_mass_mₑ": 7.7, "electron_masses_by_direction_mₑ": {"along a": 5.0, "along c": 7.1, "along b": 20}, "electron_density_of_states_mass_mₑ": 6.8, "effective_density_of_conduction_states_at_300_K_per_cm3": 4.5e+20, "conduction_bottom_at": "Γ", "distance_to_the_next_conduction_band_of_its_spin_eV": 0.03, "distance_to_the_conduction_bottom_of_the_other_spin_eV": 1.21, "hole_mass_mₑ": 5.0, "hole_masses_by_direction_mₑ": {"along c": 3.4, "along a": 3.9, "along b": 25}, "hole_density_of_states_mass_mₑ": 4.9, "effective_density_of_valence_states_at_300_K_per_cm3": 2.7e+20, "valence_top_at": "zone-boundary point k = (0, 0, 1)", "distance_to_the_next_valence_band_of_its_spin_eV": 0.0, "distance_to_the_valence_top_of_the_other_spin_eV": 0.22}, "ground_state": {"method": "r²SCAN", "program": "dft", "energy_above_hull_meV_per_atom": 23, "magnetic_order": "ferromagnetic", "kind_of_order_is_decided_in_this_method": false}, "notes_on_the_results": {"notes": ["HSE06 puts the conduction bottom near k = (0.47, 0, 0.02), so the electrons' masses may differ from these.", "The gap of these bands, 1.08 eV, is well under HSE06's, 2.79, so their edges may be other states than the real ones, or have other shapes.", "The remaining notes are on the crystal's structure and ground state.", "The magnetic order is undecided, since the lowest states are too close to rank with confidence.", "The gap depends on the order: in r²SCAN and on the same k-points, another state, with opposed spins and no net moment, has a gap that is 0.15 eV wider.", "Without a U, the gap in r²SCAN of a compound with moments on an open d shell can be several times too narrow."], "on_the_method": {"known_error": "We have no test on magnets or on bands as narrow as its electrons' and holes', whose masses depend strongly on the functional, and whose real carriers often hop as small polarons."}}, "run_times": {"this_property": ["r²SCAN single point with band energies, 5 runs (12 atoms, 256 k-points, spin-polarised): from 20 s (bands at 63 k-points) to 63 s (bands at 320 k-points) on 16 vCPUs (Intel Xeon), summing to 3.4 min.", "r²SCAN single point with band energies (12 atoms, 256 k-points, bands at 1 k-point, spin-polarised): 49 s on 4 vCPUs (Intel Xeon).", "BoltzTraP2, band interpolation and Boltzmann transport (12 atoms, 6 bands, 453 irreducible k-points): 7 s on 4 vCPUs (AMD EPYC).", "Together these used 58 vCPU-minutes."]}}